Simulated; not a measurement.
{"formula": "KTbS2", "space_group": "R-3m", "property": "point defect", "of": {"defect": "F on S's site"}, "method": {"name": "r²SCAN+rVV10 supercell at one k-point, searched from several starting structures in PBEsol, corrected for its size, and set against HSE06's band edges", "program": "VASP 6.6.1, with our DFT code for the band edges and the permittivity, and pydefect 0.10.1 for the correction"}, "notes": ["Charges from +1 to −1 were calculated, in a supercell of 48 atoms whose images lie 11.1 Å apart. There, at one mean-value k-point, away from Γ, VASP relaxed ten defect structures with PBEsol, and then, with r²SCAN+rVV10, the best at each charge that the defect held. A relaxation stops, often at its first step in the second functional, once it is predicted to gain under 4 meV more in the first or 8 meV in the second, and that gain is counted. One that runs out of steps may have up to 50 meV left. The size correction (after Kumagai and Oba) uses a static permittivity of 7.0 to 13.4 by axis.", "The competing phases have Tb only as trivalent, so a real phase with another valence could raise the defect's least cost.", "The remaining notes are on the crystal's structure and ground state.", "Tb is calculated as trivalent, with its 4f electrons held in the core, so their moment and levels are left out. Its PAW file is pslibrary's, regenerated with an added f projector that was set by agreement with VASP.", "The gap in r²SCAN+rVV10 is usually too narrow, but the 4f levels that are left out, above all Pr's and Tb's, can really lie inside a wide gap, and make the real one narrower still."], "caution": "Some of these results are doubtful; see the notes after them.", "values": {"host_band_gap_eV": 3.2, "stable_charges": [1, 0], "transition_levels": [{"charges": "+1/0", "above_valence_band_eV": 3.13, "below_conduction_band_eV": 0.06, "kind": "shallow donor"}], "formation_energy_with_fermi_level_at_valence_band_top_eV": {"+1": -1.97, "0": 1.17}, "formation_energy_with_fermi_level_in_mid_gap_eV": -0.37, "growth_for_these_energies": {"favours_the_defect": "most", "chemical_potentials_from_elements_at_0_K_eV": {"F": -6.0, "S": -4.12}, "in_equilibrium_with": ["elemental K", "solid TbS from the Materials Project", "solid K₂TbF₅ from the Materials Project"]}}, "structure": {"cell": {"a": 4.037, "c": 21.801}, "sites": [["K", "3a", 0, 0, 0], ["Tb", "3b", 0, 0, 0.5], ["S", "6c", 0, 0, 0.2351]], "relaxed_in": "r²SCAN+rVV10", "starting_structure": "a measured one from the Crystallography Open Database"}, "ground_state": {"method": "r²SCAN+rVV10", "program": "our DFT code", "energy_above_hull_meV_per_atom": 0, "magnetic_order_without_4f_moments": "none"}, "notes_on_the_results": {"notes": ["Aligned by the mean electrostatic potential, HSE06's valence-band top lies 0.36 eV below r²SCAN+rVV10's, and its conduction-band bottom 0.22 eV above r²SCAN+rVV10's, whose gap is 2.62 eV with the supercell's settings. The 4f electrons of Tb are held in the core, so any band edge, level or trapping that they would bring is left out. Unless it is said below, a deep level stays put while those edges move, so its depth changes by that edge's shift.", "The level (+1/0) is shallow: no deeper state of its electron was found by a search that began in PBEsol, and a hydrogen-like model with a calculated band mass of 0.53 free-electron masses binds it by roughly 0.062 eV.", "At a charge of +1, it has 3 Tb at 2.47 to 2.52 Å, where S had 3 Tb at 2.77 Å and 3 K at 3.17 Å (of which 3 K are now 3.69 Å away), and lies 0.6 Å off the site.", "At a charge of −1 the extra electrons spread widely from each of the search's usual starting structures that settled in PBEsol, whose conduction band lies too low. So four distorted starting structures were relaxed again at a k-point where that band lies 0.37 eV higher. None gave a settled structure with those electrons localised in the gap. A DX centre isn't ruled out.", "F₂ is taken as no richer than at 1000 K and 1 bar, and all else is at 0 K. With the Fermi level less than 1.97 eV above the valence-band top its energy is below zero, so it would form until it had pushed the Fermi level back.", "Only the nearest neighbours are listed, so longer bonds may be left out. HSE06 often makes so wide a gap too narrow, by a few tenths of an eV or, in the widest, by over 2 eV, so levels may lie further from one edge or both than is given, and one just inside the true gap may be missed. The edges' error also passes into the formation energies of charged states, and of those with a shallow or localised carrier."], "on_the_method": {"known_error": "Twenty donors' levels were 0.15 eV from measured ones on average, but the seven deeper than 0.1 eV were 0.4 off and the worst 1.4; formation energies were 0.5 eV off for Schottky and Frenkel pairs, nearly all in halides, and a like calculation of neutral oxygen vacancies was 0.8 eV off."}}, "run_times": {"this_property": ["Our DFT code, r²SCAN single point, 2 runs (4 atoms): 6 s (108 k-points) and 8 s (400 k-points) on 4 vCPUs (AMD EPYC).", "Our DFT code, r²SCAN single point with band energies, 3 runs (4 atoms): from 5 s (108 k-points, bands at 8 k-points) to 7 s (196 k-points, bands at 4 k-points) on 4 vCPUs (AMD EPYC), summing to 19 s.", "Our DFT code, HSE06 single point (4 atoms, 108 k-points): 12 s on 16 vCPUs (AMD EPYC).", "Our DFT code, r²SCAN DFPT Γ-point phonons, permittivity and Born charges with their ground state (4 atoms, 108 k-points, 256-point k-mesh for the field's response in a reduced basis, 400-point k-mesh for the sum of the electric susceptibility): 2.7 min on 4 vCPUs (AMD EPYC).", "pydefect, finite-size charge corrections, 9 runs: 2 to 4 s each on 4 vCPUs (AMD EPYC), summing to 26 s.", "Its runs, timed or not, include those on the perfect crystal, and any on an element, but not those behind its hull of competing phases."]}}